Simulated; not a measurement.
{"property": "adsorption energy", "adsorbate": "Cl2", "adsorbate_name": "chlorine", "adsorbate_formula": "Cl2", "surface": "bare amorphous InGaZnO₄", "series": ["Adsorption of chlorinating gases on bare amorphous InGaZnO₄, changing the gas"], "definition": "The energy of the slab with one adsorbate, less those of the relaxed clean slab and the free adsorbate, so that a negative one means binding. It has no zero-point, thermal or spin–orbit term.", "method": "Plane-wave PAW DFT, with a dipole correction and Gaussian smearing of 0.01 eV, extrapolated to none. r²SCAN+rVV10 relaxed the slabs at a cutoff of 570 eV with the Γ point. rev-vdW-DF2, RPBE-D3, HSE06-D3 and ωB97M-V are self-consistent single points on those structures, at 510 eV (570 for ωB97M-V). D3 is the dftd3 library's, with zero damping for RPBE and Becke–Johnson damping for HSE06. The free adsorbate is in a box, at Γ. The DFT code's cutoffs are the middle of a smooth edge, and its single points have its search for lower electronic states. The slab's runs have no spin, and that with the adsorbate was tested for a magnetic state.", "slab": "The slab was cut from a glass that the learned potential PET-MAD-S 1.6 quenched from the melt, and that r²SCAN+rVV10 relaxed to zero stress. Its lower part is held, and carries three split water molecules. That potential placed the water, and annealed the slab, and r²SCAN+rVV10 then chose among several forms. Its cell has 51 O, 12 Zn, 12 In, 12 Ga and 6 H, and one adsorbate on one side, which is 0.86 per nm².", "search": "The learned potential PET-MAD with D3 proposed poses from 80 starts and 24 further moves, and a second search proposed other sites for a product. DFT took a few steps in 12 trials, and went on to relax 5. The search was for the whole molecule, and didn't look for its reactions, whose products may lie much lower. Starts were put in contact, so a barrier may lie between the gas and a structure here.", "known_errors": "Against 25 measured energies of small molecules on bare MgO, TiO₂ and ZnO, r²SCAN+rVV10 passed our check. It missed them by 0.12 eV on average (20% of their mean), always binding too strongly, and changes between like cases by 0.08 eV (23%). The other methods' errors in the energies were 9% in rev-vdW-DF2, 17% in RPBE-D3, 24% in HSE06-D3 and 19% in ωB97M-V. None of those adsorbates had Cl, so this case counts as unchecked. In 76 adsorptions of molecules on silicon and, less often, its oxide and nitride, mostly weak ones, the mean differences from our values corrected to CCSD(T) were 8% (0.05 eV) for r²SCAN+rVV10, 10% for rev-vdW-DF2, 12% for ωB97M-V, 15% for RPBE-D3 and 17% for HSE06-D3. In 70 random cases, two searches that were at least as thorough as this one differed by over 0.05 eV in five (by up to 1.2 eV, or about 50%), and in a sixth only one of them found a minimum with the molecule whole. So a lower structure is missed in a few per cent or more. In 25 cases, 1.3 to 2 times the area moved the energy by 0.02 eV on average (1%), and 0.19 at most. In 27 cases on nine crystalline faces, a slab half as thick again moved it by 0.01 eV on average (1%) and 0.08 at most, but on rutile TiO₂(110) the thickness moved it by up to 0.3 eV (12%). ", "notes": ["This is one patch of 1.2 nm² of one glass, whose sites differ from each other and from other patches'."], "doubts": ["Some of these results are doubtful; see the notes after them."], "adsorption_energy_eV": {"r²SCAN+rVV10": -1.09, "rev-vdW-DF2": -0.89, "RPBE-D3": -0.69, "HSE06-D3": -0.81, "ωB97M-V": -0.59}, "agreement": "The 5 functionals agree on the sign. They span 0.50 eV, or 46% of r²SCAN+rVV10's value.", "lower_product_from_another_start": {"about": "So in r²SCAN+rVV10 the whole adsorbate is at best metastable. The barrier to this wasn't calculated and may be high, and other products may lie lower.", "binding": "It is split into Cl (bonded to the surface's Zn) and Cl (bonded to the surface's O and Zn). Within the adsorbate 1 Cl–Cl bond opened. Within the slab 1 Zn–O bond opened.", "energy_from_the_same_zero_eV": {"r²SCAN+rVV10": -1.8, "rev-vdW-DF2": -1.4, "RPBE-D3": -1.24, "HSE06-D3": -1.74, "ωB97M-V": -1.68}}, "in_r²SCAN+rVV10": {"geometry": {"about": "A bond here is a distance within 0.4 Å of the sum of two covalent radii, or 0.3 Å with H.", "binding": "1 of its Cl is bonded to 1 Zn of the surface; 1 of its Cl is bonded to 1 O of the surface.", "bonds_to_the_surface": {"adsorbate Cl to surface Zn (which had bonds to 3 O)": {"ang": [2.4], "bond_index_ICOBI": [0.2]}, "adsorbate Cl to surface O (which had bonds to 2 Ga)": {"ang": [1.96], "bond_index_ICOBI": [0.55]}}, "height_of_its_lowest_Cl_over_the_outermost_O_ang": 0.33, "its_most_changed_bonds_free_and_adsorbed_ang": {"Cl–Cl": [[1.99, 2.368]]}, "largest_move_in_the_slab_but_for_H_ang": {"Zn": 0.42}, "shortest_distance_to_its_periodic_images_ang": 9.19}, "parts_of_the_energy_eV": {"straining_the_slab": 0.8, "straining_the_adsorbate": 0.82, "joining_the_two_in_those_shapes": -2.71}, "rVV10's_term_within_the_whole_eV": -0.24, "bader_charges_e": {"net_on_the_adsorbate's_atoms": -0.36, "at_its_closest_bonds_before_and_after": {"surface Zn (which had bonds to 3 O)": [1.28, 1.32], "adsorbate Cl": [0.0, -0.39], "surface O (which had bonds to 2 Ga)": [-1.22, -0.96]}}, "dipole_of_the_free_adsorbate_debye": 0.0, "shift_of_the_vacuum_level_on_adsorption_eV": -0.01, "vibrations": {"about": "Harmonic and unscaled. The slab is fixed but for atoms bonded to the adsorbate (unless 6.5 or more times as heavy as their partner), so some modes are partly the slab's. The zero-point change is with all of it fixed. The adsorbed list has only modes with over 12% of their kinetic energy on the adsorbate, so it may lack the Cl–O stretching against the surface, in which mostly the slab's lighter atom moves. Modes against the surface are rough, and those under 100 cm⁻¹ aren't listed.", "free_per_cm": [554], "adsorbed_per_cm": [406, 296, 203, 190, 182, 150, 120], "change_of_zero_point_energy_on_adsorption_eV": 0.03}, "other_relaxed_structures": [{"binding": "1 of its Cl is bonded to 1 Ga of the surface.", "closest_bonds": ["adsorbate Cl to surface Ga (which had bonds to 4 O), 2.55 Å"], "energy_from_the_same_zero_eV": -1.05}, {"binding": "No atom of it is within bonding distance of the surface, and it has no ordinary hydrogen bond.", "energy_from_the_same_zero_eV": -0.75}], "structure": {"about": "In Å, from the slab's nearest atom, with z along the outward normal.", "cell_ang": [[10.829, 0.0, 0.0], [0.318, 10.751, 0.0], [0.0, 0.0, 28.0]], "adsorbate": ["Cl 3.14 2.78 0.91", "Cl 1.37 1.23 0.68"], "nearest_atoms_of_the_slab": ["O 0.00 0.00 0.00", "Zn 2.06 3.03 -1.22", "Ga -0.35 1.09 -1.58", "Ga 1.22 -1.12 -0.99", "O 3.04 -1.06 -0.57", "O 0.17 2.79 -1.82", "O 3.27 1.71 -2.18", "O 0.89 -0.08 -2.43", "O 2.31 4.85 -1.68", "Zn 4.21 0.25 -1.12", "Zn 5.28 2.53 -2.00"]}}, "orbital_levels_from_the_vacuum_eV": {"about": "A thin slab's edges differ from a thick crystal's, and may be those of either face. An empty level within 1.2 eV of the vacuum is left out.", "r²SCAN+rVV10": {"clean_slab_over_the_whole_zone": {"highest_filled": -7.22, "lowest_empty": -5.28}, "free_adsorbate": {"highest_filled": -7.58, "lowest_empty": -4.12}, "with_the_adsorbate_on_the_mesh": {"highest_filled": -7.23, "lowest_empty": -5.27, "shares_of_those_on_the_adsorbate": [0.0, 0.04]}}, "HSE06": {"clean_slab_over_the_whole_zone": {"highest_filled": -8.01, "lowest_empty": -4.99}, "free_adsorbate": {"highest_filled": -8.32, "lowest_empty": -3.57}, "with_the_adsorbate_on_the_mesh": {"highest_filled": -8.02, "lowest_empty": -4.97, "shares_of_those_on_the_adsorbate": [0.0, 0.03]}}}, "notes_on_the_results": {"doubts": ["It counts as whole, but has 1 Cl–Cl bond stretched by over 18%, and so has gone part of the way to a reaction."]}, "runs_below": "They are those on the slab with its adsorbate, and any that ran out of memory. The references' had like inputs, and are left out with their warnings. The first steps were stopped after six on purpose, which the DFT code can call a failure.", "run_times": ["search for poses with the learned potential PET-MAD-S 1.6.0 and D3 (95 atoms): 612 s on 16 vCPUs (AMD EPYC).", "r²SCAN+rVV10 first steps from several poses in the DFT code, 4 runs (95 atoms): 107 to 388 s each on 8 vCPUs (AMD EPYC, Intel Xeon).", "r²SCAN+rVV10 relaxation, 4 runs (95 atoms): 30 to 242 s each on 8 vCPUs (AMD EPYC, Intel Xeon).", "relaxations with a learned potential, and not DFT (95 atoms): 19 s on one shared H100.", "r²SCAN+rVV10 forces at displaced structures, for vibrations, in the DFT code (95 atoms): 648 s on 8 vCPUs (Intel Xeon).", "r²SCAN+rVV10 single point, 4 runs (95 atoms): 134 to 213 s each on 8 vCPUs (AMD EPYC, Intel Xeon).", "rev-vdW-DF2 and RPBE single points, 2 runs (95 atoms): 40 to 135 s each on 8 vCPUs (AMD EPYC, Intel Xeon).", "HSE06 single point, 2 runs (95 atoms): 286 to 476 s each on 8 vCPUs (AMD EPYC, Intel Xeon).", "ωB97M-V single point, 2 runs (95 atoms): 813 to 1,124 s each on 8 vCPUs (AMD EPYC)."]}